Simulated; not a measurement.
{"formula": "C24H21F2NO3", "space_group": "P1", "property": "band gap", "method": {"name": "HSE06, without phonons or spin–orbit coupling, but for the values that name the coupling", "program": "dft", "known_error": "In our tests on crystals of molecules or rare-gas atoms, HSE06's gap was 2 to 4.6 eV narrower than our G₀W₀'s and 3.8 narrower than one measured band gap, though 0.3 above one edge of absorption."}, "notes": ["Coordinates of k are in the reciprocal axes of the conventional cell."], "values": {"band_gap_eV": 4.5, "gap_type": "direct", "valence_top_at": "zone-boundary point k = (0.5, 0.5, 0.5)", "conduction_bottom_at": "zone-boundary point k = (0.5, 0.5, 0.5)", "least_direct_gap_eV": 4.5, "band_gap_with_spin_orbit_eV": 4.5}, "structure": {"cell": {"a": 5.932, "b": 7.43, "c": 11.054, "alpha": 72.11, "beta": 88.83, "gamma": 87.02}, "sites": [["C", "1a", 0, 0, 0], ["C", "1a", 0.0102, 0.6118, 0.2632], ["C", "1a", 0.0716, 0.6303, 0.4749], ["C", "1a", 0.1461, 0.5779, 0.3694], ["C", "1a", 0.1777, 0.77, 0.8589], ["C", "1a", 0.2022, 0.3619, 0.66], ["C", "1a", 0.2121, 0.9083, 0.0293], ["C", "1a", 0.2165, 0.5727, 0.5915], ["C", "1a", 0.2481, 0.1284, 0.3119], ["C", "1a", 0.2639, 0.4273, 0.8643], ["C", "1a", 0.2725, 0.6406, 0.7868], ["C", "1a", 0.3, 0.7956, 0.9584], ["C", "1a", 0.3138, 0.0677, 0.4384], ["C", "1a", 0.3446, 0.308, 0.779], ["C", "1a", 0.3868, 0.2417, 0.2179], ["C", "1a", 0.4108, 0.3739, 0.9815], ["C", "1a", 0.5201, 0.1205, 0.4689], ["C", "1a", 0.5941, 0.2929, 0.252], ["C", "1a", 0.6608, 0.2319, 0.3787], ["C", "1a", 0.7219, 0.7574, 0.3661], ["C", "1a", 0.8004, 0.7012, 0.2644], ["C", "1a", 0.8591, 0.7204, 0.4725], ["C", "1a", 0.8778, 0.9784, 0.8997], ["C", "1a", 0.9659, 0.863, 0.8306], ["H", "1a", 0.0658, 0.5725, 0.1805], ["H", "1a", 0.025, 0.3316, 0.6838], ["H", "1a", 0.087, 0.4013, 0.8913], ["H", "1a", 0.0878, 0.0875, 0.2855], ["H", "1a", 0.1384, 0.271, 0.0863], ["H", "1a", 0.2087, -0.0206, 0.5122], ["H", "1a", 0.2587, 0.2818, 0.5965], ["H", "1a", 0.312, 0.5085, 0.3702], ["H", "1a", 0.3071, 0.9248, 0.1075], ["H", "1a", 0.335, 0.1576, 0.83], ["H", "1a", 0.394, 0.6024, 0.5641], ["H", "1a", 0.4508, 0.6699, 0.762], ["H", "1a", 0.4673, 0.7286, 0.9806], ["H", "1a", 0.5218, 0.3358, 0.7536], ["H", "1a", 0.5567, 0.8282, 0.3613], ["H", "1a", 0.7001, 0.3826, 0.1804], ["H", "1a", 0.7127, 0.0493, 0.877], ["H", "1a", 0.8198, 0.272, 0.4069], ["H", "1a", 0.7898, 0.193, 0.0335], ["H", "1a", 0.801, 0.7619, 0.554], ["H", "1a", 0.8688, 0.8459, 0.7534], ["O", "1a", 0.1439, 0.6791, 0.6738], ["O", "1a", 0.6182, 0.3869, 0.9723], ["O", "1a", 0.9189, 0.1072, 0.0732], ["N", "1a", 0.3001, 0.3073, 0.0935], ["F", "1a", 0.5867, 0.0603, 0.592], ["F", "1a", 0.6656, 0.7344, 0.1621]], "relaxed_in": "r²SCAN+rVV10", "starting_structure": "a measured one from the Crystallography Open Database"}, "ground_state": {"method": "r²SCAN+rVV10", "program": "dft", "energy_above_hull_meV_per_atom": 212, "band_gap_eV": 3.7, "magnetic_order": "none"}, "notes_on_the_results": {"notes": ["Spin–orbit coupling doesn't change the gap in r²SCAN on this structure, and so is taken not to change HSE06's.", "The remaining notes are on the crystal's structure and ground state.", "Its volume ends 7% smaller than in the measured structure from which it began. The calculation leaves out thermal and zero-point expansion."]}, "run_times": {"this_property": ["HSE06 single point with band energies (51 atoms, 18 k-points, bands at 6 k-points): 41 s on 16 vCPUs (AMD EPYC).", "r²SCAN single point, 2 runs (51 atoms): 10 s (24 k-points) and 28 s (96 k-points) on 16 vCPUs (AMD EPYC).", "r²SCAN single point with band energies, 2 runs (51 atoms, 24 k-points): 28 s (bands at 39 k-points) and 33 s (bands at 109 k-points) on 16 vCPUs (AMD EPYC).", "r²SCAN+SOC single point with band energies (51 atoms, 24 k-points, with a search for the band edges over many further k-points): 1.8 min on 16 vCPUs (AMD EPYC).", "Together these used 66 vCPU-minutes.", "Of these, the runs added for a study of the band edges with spin–orbit coupling (methods run: r²SCAN, r²SCAN+SOC) used 55 vCPU-minutes.", "A calculation may also rest on runs that weren't added for it."]}}